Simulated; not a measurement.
{"formula": "BaLaAlO4", "space_group": "P2_12_12_1", "property": "electric field gradients and quadrupole couplings", "method": {"name": "r²SCAN", "program": "dft", "known_error": "In our tests on 74 crystals, 83 quadrupole couplings of various elements lay typically 10% from the measured ones, and within 25% four times in five, though small ones can be far off."}, "notes": ["The gradients are for atoms at rest. Vzz is the tensor's principal value of largest size. A coupling is the size of eQVzz/h, for the isotope's tabulated quadrupole moment Q (Stone, IAEA, INDC(NDS)-0833, 2021). A site's number counts its element's sites in the structure's order.", "The remaining notes are on the crystal's structure and ground state.", "The gap in r²SCAN is typically 20 to 30% too narrow, by our tests."], "caution": "Some of these results are doubtful; see the notes after them.", "structure": {"cell": {"a": 5.831, "b": 7.279, "c": 9.859}, "sites": [["Ba", "4a", 0.0126, 0.0859, 0.4189], ["La", "4a", 0.0156, 0.2472, 0.8028], ["Al", "4a", 0.0172, 0.5271, 0.4161], ["O", "4a", 0.0052, 0.4155, 0.5754], ["O", "4a", 0.1176, 0.7495, 0.4491], ["O", "4a", 0.2411, 0.4359, 0.3159], ["O", "4a", 0.2411, 0.9874, 0.1725]], "relaxed_in": "r²SCAN", "starting_structure": "a calculated one from the Materials Project"}, "values": {"sites": {"Ba": {"Vzz_1e21_V_per_m2": -9.94, "asymmetry": 0.71, "isotope": "137Ba", "quadrupole_coupling_size_MHz": 56.7, "highest_NQR_line_MHz": 30.6}, "La": {"Vzz_1e21_V_per_m2": 11.3, "asymmetry": 0.44, "isotope": "139La", "quadrupole_coupling_size_MHz": 56.3, "highest_NQR_line_MHz": 11.8}, "Al": {"Vzz_1e21_V_per_m2": -1.31, "asymmetry": 0.95, "Vzz_axis": "at 31° to its shortest bond (to O)", "isotope": "27Al", "quadrupole_coupling_size_MHz": 4.65, "highest_NQR_line_MHz": 1.24}, "O1": {"Vzz_1e21_V_per_m2": -1.22, "asymmetry": 0.95, "isotope": "17O", "quadrupole_coupling_size_MHz": 0.758, "highest_NQR_line_MHz": 0.202}, "O2": {"Vzz_1e21_V_per_m2": -1.53, "asymmetry": 0.56, "isotope": "17O", "quadrupole_coupling_size_MHz": 0.947, "highest_NQR_line_MHz": 0.27}, "O3": {"Vzz_1e21_V_per_m2": -0.49, "asymmetry": 0.58, "isotope": "17O", "quadrupole_coupling_size_MHz": 0.305, "highest_NQR_line_MHz": 0.086}, "O4": {"Vzz_1e21_V_per_m2": -1.57, "asymmetry": 0.93, "isotope": "17O", "quadrupole_coupling_size_MHz": 0.97, "highest_NQR_line_MHz": 0.259}}}, "ground_state": {"method": "r²SCAN", "program": "dft", "energy_above_hull_meV_per_atom": 0, "magnetic_order": "none"}, "notes_on_the_results": {"notes": ["By Löwdin's projections, Al's p orbital along the axis of Vzz holds 0.47 electrons, and the two across it 0.45 each on average. These counts move charge from anions to cations, so they compare only between sites with like neighbours, and to about 0.03 electron. So small an imbalance says little about the gradient.", "Where the asymmetry is near 1, Vzz's sign and axis say little."]}, "run_times": {"this_property": ["r²SCAN single point with electric field gradients (28 atoms, 90 k-points): 14 s on 16 vCPUs (AMD EPYC).", "r²SCAN single point (28 atoms, 90 k-points): 19 s on 16 vCPUs (AMD EPYC).", "Together these used 8.8 vCPU-minutes."]}}